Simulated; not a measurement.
{"formula": "AgTaO3", "space_group": "P4/mbm", "property": "point defect", "of": {"defect": "O vacancy", "site": ["O", "2b", 0, 0, 0.5]}, "method": {"name": "r²SCAN supercell at one k-point, searched from several starting structures in PBEsol, corrected for its size, and set against HSE06's band edges", "program": "VASP 6.6.1, with our DFT code for the band edges and the permittivity, and pydefect 0.10.1 for the correction", "known_error": "Seven anion vacancies' levels were 0.6 eV from measured ones on average; formation energies were 0.5 eV off for Schottky and Frenkel pairs, nearly all in halides, and a like calculation of neutral oxygen vacancies was 0.8 eV off."}, "notes": ["The band edges are HSE06's, by our DFT code, 3.1 eV apart. Aligned by the mean electrostatic potential, HSE06's valence-band top lies 0.84 eV below r²SCAN's, and its conduction-band bottom 0.27 eV above r²SCAN's, whose gap is 2.03 eV with the supercell's settings. These values leave out spin–orbit coupling, which narrows the ground state's gap by 0.07 eV. Unless it is said below, a deep level stays put while those edges move, so its depth changes by that edge's shift.", "Only the nearest neighbours are listed, so longer bonds may be left out.", "The remaining notes are on the crystal's structure and ground state.", "r²SCAN puts Cu's and Ag's filled d levels too high, so such a compound's gap is typically 0.8 to 1.5 eV too narrow, and can close."], "caution": "Some of these results are doubtful; see the notes after them.", "values": {"stable_charges": null, "transition_levels": null, "formation_energy_with_fermi_level_at_valence_band_top_eV": null, "formation_energy_with_fermi_level_in_mid_gap_eV": null}, "structure": {"cell": {"a": 5.537, "c": 3.964}, "sites": [["Ag", "2c", 0, 0.5, 0.5], ["Ta", "2a", 0, 0, 0], ["O", "2b", 0, 0, 0.5], ["O", "4g", 0.2044, 0.7044, 0]], "relaxed_in": "r²SCAN", "starting_structure": "a calculated one from the Open Quantum Materials Database"}, "ground_state": {"method": "r²SCAN", "program": "our DFT code", "energy_above_hull_meV_per_atom": 2, "magnetic_order": "none"}, "notes_on_the_results": {"notes": ["By its imaginary polar vibration the perfect crystal would distort at 0 K, and these numbers are for the undistorted form.", "Charges from +2 to 0 were calculated, in a supercell of 80 atoms whose images lie 11.1 Å apart. There, at one mean-value k-point, away from Γ, VASP relaxed nine defect structures with PBEsol, and then, with r²SCAN, the best at each charge that the defect held. A relaxation stops, often at its first step in the second functional, once it is predicted to gain under 4 meV more in the first or 8 meV in the second, and that gain is counted. One that runs out of steps may have up to 50 meV left. The size correction (after Kumagai and Oba) uses a static permittivity taken as over 200. In our DFT code's perturbation theory with r²SCAN a polar vibration is imaginary, at 40i cm⁻¹, so the crystal has no static permittivity of its own, and that vibration is taken as real and very soft. Of two sites it is on the one that is lowest at a charge of +2, by 0.03 eV in PBEsol. Its other charges were started only there, and on another site its levels may differ.", "The defect's levels aren't settled, since the perfect crystal itself gains by the distortion that the defect sets off.", "What follows is what came out all the same, and none of it is settled. Started from the distortion around one of the defect's states, the perfect supercell falls by 0.31 eV in PBEsol, and each state's energy may hold a gain of that kind. As the Fermi level rises through the gap, the defect's charge goes from +2 to 0. (+2/0) lies 2.56 eV above the valence-band top and 0.59 eV below the conduction-band bottom. It takes more than one electron at once, but there the charge +1 lies 0.06 eV higher with its electron self-trapped (and its self-interaction taken out), so near that a negative U isn't shown.", "At a charge of +2, its 2 nearest Ta (at first 1.98 Å away) move about 0.25 Å outwards. At a charge of 0, one Ag atom nearby moves 1.1 Å towards the site, and then has 6 O at 2.58 to 2.93 Å, 2 Ta at 2.76 Å and 2 Ag at 2.87 to 2.94 Å.", "Formation energy, not settled: 2.38 eV with the Fermi level in mid-gap (−0.77 eV at the valence-band top and 4.35 eV at the conduction-band bottom), with a chemical potential, counted from the element at 0 K, of −0.30 eV for O, in equilibrium with solid Ag₂O from the Materials Project and solid Ag₃O from the Materials Project. By these energies the crystal can't form from O₂ at 1000 K and 1 bar (−1.10 eV for O), so, of the growths that its competing phases allow, the one that needs the least of that gas is taken, whether or not it is the best. Where the energy is below zero, the defect would form until it had moved the Fermi level. These energies put the crystal 2 meV per atom above its competing phases of other formulas, which is within the functional's error, so it is taken as level with them, which narrows the chemical potentials' range or fixes them.", "At a charge of +1 the defect can capture a hole from the valence-band top, which frees 2.63 eV. Its luminescence isn't settled, since its levels aren't, so these numbers are only for information. The atoms then move, by 6.5 amu^½ Å in mass-weighted distance, and give 0.88 eV to phonons, so the emission peaks at 1.74 eV. Of that relaxation, 0.28 eV is the correction for the cell's size, mostly for the ions' polarisation beyond it. The motion and its forces are only those within the cell. By the forces that set off that motion, the phonons' mean energy is 40 meV, and so the Huang–Rhys factor is 22. That makes the band 0.44 eV wide at half its height in the cold, and 0.55 eV at 300 K. The two states' parabolas cross 0.86 eV up, which is the classical barrier to capture without light. Any error in HSE06's gap passes into these energies. This capture is at the level (+2/+1), 2.63 eV above the valence-band top and 0.52 eV below the conduction-band bottom. That isn't among the levels above, since the state at a charge of +1 misses being stable by 0.06 eV where it comes nearest. In that state the electron traps itself. 25% of its orbital is on one Ag, with 17% in all on two more Ag nearby. The first Ag's 3 bonds to O, of 2.45 to 2.52 Å, lengthen by between 0.04 and 0.09 Å. The Ag moves 0.55 Å relative to those neighbours.", "No run was made at a negative charge, since the search stops where PBEsol shows no level of the defect's own for more electrons, so such a state isn't ruled out.", "Another form of this crystal is 3 meV per atom lower, so this one may be unstable to a distortion that this supercell can't hold."]}, "run_times": {"this_property": ["Our DFT code, r²SCAN single point (10 atoms, 72 k-points): 6 s on 4 vCPUs (Intel Xeon).", "Our DFT code, HSE06 single point with band energies (10 atoms, 64 k-points, bands at 5 k-points): 98 s on 16 vCPUs (Intel Xeon).", "Our DFT code, r²SCAN single point with band energies (10 atoms, 250 k-points, bands at 4 k-points): 7 s on 4 vCPUs (Intel Xeon).", "Our DFT code, r²SCAN DFPT Γ-point phonons, permittivity and Born charges with their ground state (10 atoms, 175 k-points, further k-points of its own for the field's response): 28 s on 16 vCPUs (AMD EPYC).", "pydefect, finite-size charge corrections, 13 runs: 2 to 5 s each on 4 vCPUs (AMD EPYC), summing to 35 s.", "Its runs, timed or not, include those on the perfect crystal, and any on an element, but not those behind its hull of competing phases."]}}